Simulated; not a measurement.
{"what": "The least recoil energy that knocks H off a surface, as in sputtering and in the ion step of plasma atomic layer etching", "surface": "Si(111), with one H on each top Si atom, then modified (added HCl: 6 in the cell, or 5.2 per nm²)", "kick": "It's given to the H atom, along the outward normal.", "series": "Other records change the material, its ending, the modifier, its coverage, the kicked atoms or the angle.", "method": "Born–Oppenheimer molecular dynamics in plane-wave PAW DFT, with r²SCAN in VASP, a cutoff of 400 eV and no dipole correction. It has a shifted 2×2 mesh, Gaussian smearing of 0.08 eV, whose free energy it follows, and the PAW files Cl, H and Si.", "search": "The kicked atoms are given one common velocity, and the rest start still, at 0 K. Velocity Verlet moves them on VASP's forces, with no thermostat and a time step that keeps each move under about 0.1 Å. As bonds stretch, the electrons are solved again from spin-polarised starts, and a lower state is taken. A trial near the threshold then goes back to about where that state became the lower. The energy that it still gains is added to the outward motion of the kicked atoms and their ligands. A trial ends once the leading atom has turned back, or has come clear, with whatever it carries, by 2.5 Å more than the covalent radii's sum and at least 4 Å, or by 0.8 Å less once it's over the whole slab and pulled by under 0.2 eV/Å. One that does neither in 1.6 ps or 700 steps, or that nears the slab's next image, counts as not leaving. One that is clear counts as leaving if it has energy to spare. That is its kinetic energy along the normal, less the binding that remains and the numerical drift of the total energy, of which a hot molecule, or one with atoms that weren't kicked, is charged only its rise's share. The binding comes from the slab and the fragment calculated apart, each neutral and as it stands. Kicks are tried until one that takes it off and one that doesn't lie within 6%. That assumes that a stronger kick never does less, which can fail where the atom runs into others or can take them with it. Where that seemed likely, a weaker kick was tried too.", "limits": "This is one site and one direction, and counts only the first flight. What leaves is taken to be neutral, and the electrons stay in their lowest state that was found. Their total spin is free to change, which a real flight may be too quick for, and would then cost more. There are no vibrations, which would spread the threshold, and no spin–orbit coupling, which would lower it for a heavy open-shell atom. It isn't the ion energy at which sputtering begins, since an ion passes on only part of its energy, and that has to be turned outwards.", "check_against_measurements": "Three thresholds in r²SCAN were checked against electron-beam damage. A threshold's largest part is the energy to free an atom, which was checked by 24 elements' cohesive energies, without zero-point or spin–orbit terms. In r²SCAN those are a mean of 0.36 eV (6%) off, and the differences between elements 0.51 eV (25%), of which 94% have the right sign. The three thresholds meet the marks that were set beforehand, but those differences miss theirs, of 20%, so a comparison between elemental solids is rough. Its bonds to other elements weren't checked.", "slab": "Cl₆H₂₄Si₅₄, over 115 Å². The slab was cut from the bulk crystal, with 3 bilayers and an H-capped back. The lowest bilayer and its H are held. The modified layer is the lowest, in r²SCAN+rVV10 in our DFT code, of those that learned potentials proposed after 14,371 trial structures. A plasma leaves a layer that is less ordered, and often thicker. Its lattice is r²SCAN+rVV10's, from our DFT code. Its free atoms were relaxed in r²SCAN in VASP, to a largest force of 0.04 eV/Å.", "threshold_in_r²SCAN": {"eV": 4.13, "between_eV": [4.063, 4.203], "found": "as the middle of those two kicks, to within 1.7%", "the_H_leaves_just_above_it_as": "H", "ratio_to_the_frozen_removal_energy": 1.12}, "the_kicked_atoms": {"about": "In r²SCAN, before the kick. Bonds are judged by distance, up to 1.25 times the covalent radii's sum, but none is counted between a compound's cations, and only one for an H on a non-metal. Bader's charges scatter by about 0.1 e between like atoms, and divide a bond between the host's own atoms unreliably.", "kicked_mass_Da": 1.0, "depth_of_the_H_under_the_highest_atom_Å": 2.27, "bonds_to_the_rest_Å": {"H–Si": [1.48]}, "Bader_charges_e": {"the_kicked_H": -0.6, "mean_of_the_atoms_that_hold_it": {"Si": 1.49}}, "the_slab's_gap_on_these_k_points_eV": 1.6}, "frozen_removal_energy": {"about": "The energy to take the kicked atoms far away with every atom frozen, theirs and the slab's, as single points on the r²SCAN structure. The slab and the free atoms are each neutral, and each the lowest that a few starting spins led to. The other methods start from r²SCAN's electronic states, and only rVV10 has long-range dispersion. Nothing relaxes, so it's more than a desorption energy.", "eV": {"r²SCAN": 3.7, "r²SCAN+rVV10": 3.71, "PBEsol": 3.73, "RPBE": 3.55, "HSE06": 3.68}, "the_methods": "agree that it costs energy", "spread_eV": 0.18, "spread_%_of_r²SCAN's": 4.9, "moments_in_r²SCAN_μB": {"free H": 1, "the slab that is left": 1.0}}, "trials_in_r²SCAN": [{"kick_eV": 4.063, "outcome": "the H turned back", "after_fs": 41, "steps_calculated": 48, "highest_rise_Å": 2.49, "gained_by_changes_of_spin_state_eV": 0.04, "drift_of_the_total_energy_%_of_the_kick": -0.1}, {"kick_eV": 4.203, "outcome": "H leaves", "after_fs": 51, "steps_calculated": 64, "highest_rise_Å": 4.19, "kinetic_energy_along_the_normal_eV": 0.16, "binding_that_remains_eV": 0.01, "spare_eV": 0.16, "gained_by_changes_of_spin_state_eV": 0.01, "drift_of_the_total_energy_%_of_the_kick": -0.1}, {"kick_eV": 4.348, "outcome": "H leaves", "after_fs": 47, "steps_calculated": 68, "highest_rise_Å": 4.88, "kinetic_energy_along_the_normal_eV": 0.37, "binding_that_remains_eV": 0.01, "spare_eV": 0.36, "gained_by_changes_of_spin_state_eV": 0.02, "drift_of_the_total_energy_%_of_the_kick": -0.2}, {"kick_eV": 5.477, "outcome": "H leaves", "after_fs": 23, "steps_calculated": 56, "highest_rise_Å": 4.56, "kinetic_energy_along_the_normal_eV": 1.44, "binding_that_remains_eV": 0.01, "spare_eV": 1.43, "gained_by_changes_of_spin_state_eV": 0.01, "drift_of_the_total_energy_%_of_the_kick": 0.0}], "the_slowest_flight_that_left": {"about": "In r²SCAN, after the kick of 4.203 eV. The rise, the kinetic energy and the pull are along the normal, for the centre of mass of the kicked atoms with any ligands that hung on them, less any that have broken away. Their moment is that within the PAW spheres, which hold only part of it.", "columns": ["fs", "rise_Å", "kinetic_energy_eV", "the_cell's_potential_energy_eV", "pull_back_eV_per_Å", "moment_μB"], "rows": [[1.94, 0.54, 3.67, 0.52, 1.92, 0.0], [4.11, 1.06, 2.41, 1.64, 2.66, 0.0], [6.85, 1.56, 1.13, 2.7, 2.46, 0.0], [11.13, 2.05, 0.44, 3.28, 0.93, 0.32], [17.61, 2.51, 0.16, 3.66, 0.34, 0.35], [29.04, 3.02, 0.1, 3.91, -0.09, 0.35], [39.58, 3.55, 0.15, 3.78, -0.06, 0.38], [48.86, 4.06, 0.17, 3.73, 0.0, 0.38]], "hardest_pull_eV_per_Å": 2.67, "at_a_rise_of_Å": 1.15, "as_H_comes_clear": {"angle_from_the_normal_deg": 44, "kinetic_energy_of_its_sideways_motion_eV": 0.16, "kinetic_energy_of_the_slab_eV": 0.14, "largest_move_of_an_atom_of_the_slab_Å": 0.53}}, "least_energy_of_a_particle_that_could_give_the_kick": {"about": "By the kinematics of one elastic head-on collision, from the r²SCAN threshold. They hold only for one direct hit from behind the atom, as by an electron that has crossed a thin foil, and aren't thresholds for a plasma's ions.", "an_ion_eV": {"He": 6.43, "Ne": 22.8, "Ar": 43.0, "Kr": 88.0, "Xe": 137.0}, "an_electron_keV": 1.9}, "tests_of_the_method": {"The frozen removal energy in r²SCAN on a Γ-centred 3×3 mesh": {"eV": 3.7, "difference_eV": 0.0, "difference_%": 0.0}, "The frozen removal energy in r²SCAN with harder or semicore PAW files at 600 eV": {"eV": 3.69, "difference_eV": 0.0, "difference_%": -0.1}}, "structure": {"about": "In Å, with atoms counted from 0.", "cell": [[11.531, 0.0, 0.0], [-5.766, 9.986, 0.0], [0.0, 0.0, 27.9]], "symbols": ["Si", "Si", "Si", "Si", "Si", "Si", "Si", "Si", "Si", "Si", "Si", "Si", "Si", "Si", "Si", "Si", "Si", "Si", "H", "H", "H", "H", "H", "H", "H", "H", "H", "Si", "Si", "Si", "Si", "Si", "Si", "Si", "Si", "Si", "Si", "Si", "Si", "Si", "Si", "Si", "Si", "Cl", "H", "Cl", "H", "Cl", "H", "H", "Si", "Si", "Si", "Si", "Si", "Si", "Si", "Si", "H", "H", "Cl", "H", "Si", "Si", "Si", "Si", "Si", "Si", "Si", "Si", "Si", "H", "H", "Si", "Si", "Si", "H", "H", "H", "H", "H", "Cl", "H", "Cl"], "positions": [[1.922, 7.767, 3.496], [5.766, 1.11, 3.496], [3.844, 4.438, 3.496], [5.766, 7.767, 3.496], [9.609, 1.11, 3.496], [7.687, 4.438, 3.496], [-1.922, 7.767, 3.496], [1.922, 1.11, 3.496], [0.0, 4.438, 3.496], [0.0, 6.658, 4.28], [3.844, 0.0, 4.28], [1.922, 3.329, 4.28], [3.844, 6.658, 4.28], [7.687, 0.0, 4.28], [5.766, 3.329, 4.28], [-3.844, 6.658, 4.28], [0.0, 0.0, 4.28], [-1.922, 3.329, 4.28], [1.922, 7.767, 2.0], [5.766, 1.11, 2.0], [3.844, 4.438, 2.0], [5.766, 7.767, 2.0], [9.609, 1.11, 2.0], [7.687, 4.438, 2.0], [-1.922, 7.767, 2.0], [1.922, 1.11, 2.0], [0.0, 4.438, 2.0], [3.852, 6.649, 6.642], [7.689, -0.015, 6.61], [-3.836, 6.654, 6.634], [-5.768, 9.988, 6.634], [-1.92, 3.34, 6.642], [0.0, 6.649, 6.64], [1.907, 3.341, 6.639], [1.929, 5.556, 7.457], [5.782, 5.541, 7.435], [3.84, 8.875, 7.416], [-1.92, 5.557, 7.462], [-3.838, 8.877, 7.4], [-0.009, 2.215, 7.438], [0.015, 2.228, 9.797], [1.966, 5.508, 9.828], [5.789, 7.778, 10.493], [3.648, 6.623, 13.933], [-2.645, 7.477, 12.181], [6.059, 3.321, 15.873], [6.707, 5.982, 13.472], [0.36, 7.111, 13.72], [5.793, 7.829, 11.981], [9.018, 5.287, 13.599], [3.887, 8.867, 9.761], [7.677, 4.937, 13.069], [-1.883, 5.588, 9.832], [2.193, 7.763, 13.054], [2.14, 7.674, 10.719], [7.094, 2.953, 14.155], [9.909, 0.918, 10.855], [0.02, 4.436, 10.593], [10.466, 0.571, 12.189], [2.367, 9.139, 13.557], [8.798, 1.932, 14.637], [0.016, 4.393, 12.082], [5.765, 3.332, 6.622], [3.828, 0.013, 6.604], [3.837, 2.226, 7.382], [5.79, 5.555, 9.792], [-3.841, 8.889, 9.74], [3.897, 2.194, 9.714], [3.904, 4.379, 10.547], [-2.135, 7.72, 10.803], [1.973, 1.122, 10.489], [-0.919, 8.548, 10.931], [3.903, 4.33, 12.035], [-0.021, 8.888, 7.345], [7.686, 2.197, 7.356], [7.706, 4.617, 10.741], [-0.065, 8.937, 8.829], [7.677, 2.125, 8.841], [5.112, 1.44, 10.136], [-3.884, 3.158, 10.528], [8.616, 1.598, 11.082], [5.941, 1.714, 13.003], [0.905, 8.451, 10.473], [2.041, 1.118, 12.569]], "held_atoms": [0, 1, 2, 3, 4, 5, 6, 7, 8, 9, 10, 11, 12, 13, 14, 15, 16, 17, 18, 19, 20, 21, 22, 23, 24, 25, 26], "kicked_atoms": [49], "direction_of_the_kick": [0, 0, 1], "moves_of_over_0.2_Å_by_the_end_of_the_trial_at_4.203_eV": {"H 46": [0.33, 0.15, 0.39], "H 49": [-2.48, 0.59, 4.19], "H 79": [0.07, 0.04, 0.2]}}, "run_times": ["r²SCAN relaxation in VASP (84 atoms): 333 s on 32 vCPUs (AMD EPYC).", "single point in VASP (r²SCAN), 9 runs (83 to 84 atoms): 74 to 376 s each on 32 vCPUs (AMD EPYC, Intel Xeon).", "single points of a free atom or molecule in VASP, in several spin states (r²SCAN), 2 runs (1 atoms): 19 to 30 s each on 16 vCPUs (AMD EPYC, Intel Xeon).", "a leg of a r²SCAN trajectory in VASP, 7 runs (84 atoms): 817 to 4,632 s each on 32 vCPUs (AMD EPYC, Intel Xeon).", "single points in VASP (r²SCAN, r²SCAN+rVV10, PBEsol, RPBE), 2 runs (83 to 84 atoms): 192 to 298 s each on 32 vCPUs (AMD EPYC).", "single points of a free atom or molecule in VASP, in several spin states (r²SCAN, r²SCAN+rVV10, PBEsol, RPBE) (1 atoms): 44 s on 16 vCPUs (Intel Xeon).", "r²SCAN single point in VASP, with Bader's charges by critic2 (84 atoms): 150 s on 32 vCPUs (AMD EPYC).", "single points in VASP (r²SCAN, HSE06), 2 runs (83 to 84 atoms): 802 to 1,359 s each on 32 vCPUs (Intel Xeon).", "single points of a free atom or molecule in VASP, in several spin states (r²SCAN, HSE06) (1 atoms): 64 s on 16 vCPUs (AMD EPYC)."]}